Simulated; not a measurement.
{"formula": "In2S3", "space_group": "Pbam", "property": "relaxed structure and formation energy", "method": {"name": "r²SCAN+rVV10", "program": "dft", "known_error": "On layered crystals in our tests, it missed measured formation enthalpies by 0.08 eV per atom and volumes by 1.9% on average. Its competing phases and elements may have used any of our builds. Put on one zero, their energies agreed within 0.13 meV per atom in nine of ten, but about one magnetic run in fifty ended in another state."}, "notes": ["The hull is built from a list of measured and predicted phases of these elements, in the same method. Most of those were relaxed by a learned potential and then loosely by DFT, which in a few left the potential's cell as it was.", "A label such as In1 counts that element's sites, in the structure's order.", "The formation energy is relative to fcc In and orthorhombic S₈.", "The gap in r²SCAN+rVV10 is typically 20 to 30% too narrow, by our tests."], "structure": {"cell": {"a": 9.534, "b": 13.2, "c": 3.796}, "sites": [["In", "4g", 0.2414, 0.2411, 0], ["In", "4h", 0.2211, 0.9633, 0.5], ["S", "4g", 0.0726, 0.8804, 0], ["S", "4g", 0.1661, 0.5695, 0], ["S", "4h", 0.1061, 0.3119, 0.5]], "relaxed_in": "r²SCAN+rVV10", "before_relaxation": {"source": "a calculated one from the Open Quantum Materials Database", "space_group": "P2_1/c", "cell": {"a": 3.829, "b": 10.309, "c": 13.303, "beta": 90.16}, "sites": [["In", "4e", 0.0074, 0.2405, 0.2481], ["In", "4e", 0.4916, 0.7204, 0.5335], ["S", "4e", 0.0082, 0.0828, 0.8831], ["S", "4e", 0.0081, 0.1773, 0.5753], ["S", "4e", 0.492, 0.6128, 0.1827]]}}, "values": {"formation_energy_eV_per_atom": -0.7, "energy_above_hull_meV_per_atom": 73, "cohesive_energy_eV_per_atom": 3.6, "band_gap_eV": 1.61, "gap_is_direct": false, "least_direct_gap_eV": 1.64, "density_g_per_cm3": 4.53, "volume_Å3_per_atom": 23.89, "magnetic_order": "none", "dimensions_of_bonding": 2, "is_polar": false, "nearest_neighbours_Å": {"In–S": 2.43}, "neighbours": {"In1": "4 S (1 at 2.43, 2 at 2.48 and 1 at 2.55 Å) [InS₄, with angles of 95, 100, 115 and 123°]", "In2": "5 S (3 at 2.59 and 2 at 2.61 Å) [InS₅ square pyramid]", "S1": "3 In (1 at 2.55 and 2 at 2.61 Å)", "S2": "3 In (1 at 2.43 and 2 at 2.59 Å)", "S3": "3 In (2 at 2.48 and 1 at 2.59 Å)"}, "shortest_distances_of_other_pairs_Å": {"In–In": 3.51}, "lowest_mixture_of_other_formulas": [{"formula": "In11S16", "space_group": "P-4m2", "share_of_atoms": 0.982, "formation_energy_eV_per_atom": -0.751, "structure_is_from": "the Materials Project"}, {"formula": "S", "share_of_atoms": 0.018}], "energy_above_that_mixture_meV_per_atom": 38}, "measured": ["Measured on In2S3 (I41/amd): band gap 2.1 eV.", "Measured on In2S3 (β, I41/amd): band gap 2.0 eV (direct).", "Measured on In2S3 (beta, tetragonal, I41/amd): band gap 2.0 eV (single crystal, optical absorption).", "Measured on In2S3 (I41/amd): cohesive energy 3.45 eV per atom (heats of formation).", "Measured on In2S3 (I41/amd): density 4.63 g/cm³.", "Measured on In2S3 (I41/amd): formation enthalpy -356 kJ/mol.", "Measured on In2S3 (I41/amd): formation enthalpy -355.8 kJ/mol (298 K).", "Measured on In2S3 (I41/amd): formation enthalpy -82.8 kcal/mol, or -0.718 eV/atom (Knudsen mass spectrometry).", "Measured on In2S3 (β, I41/amd): smallest direct gap 2.0 eV (300 K, optical).", "Measured on In2S3 (β, tetragonal, spinel type, I41/amd): smallest direct gap 2.03 eV.", "Measured on In2S3 (R-3c): volume 21.83 Å³/atom (diffraction)."], "notes_on_the_results": {"notes": ["DFT reaches this structure both by itself and after a learned potential has taken the relaxation's first steps. No distortion of lower symmetry was looked for, except any that an order of spins or orbitals brings, so the crystal may be unstable against one.", "The crystal's relaxation began in space group P2_1/c with 20 atoms in the primitive cell, and ended within 0.03 Å of the higher symmetry of space group Pbam.", "Through its 4 S, In1 shares edges with 2 In, and corners with 4 In (In–S–In 100 to 111°). Through its 5 S, In2 shares edges with 4 In, and corners with 2 In (In–S–In 111°).", "The strongest bonds, judged by their lengths, form layers, and the shortest contact between those is In–S at 3.40 Å.", "The crystal lies 73 meV per atom above another structure of this formula, a measured one (COD 4000813) in space group I4_1/amd. That structure has a formation energy of −0.772 eV per atom and 23.7 Å³ per atom, and is listed with 40 atoms in its primitive cell. On its own mesh of k-points, that structure's gap is 1.5 eV in r²SCAN+rVV10.", "No moments survive from a start with parallel spins.", "The band gap is indirect, from a point near k = (0, 0, 0.14) to Γ. At their nearest, the two edges' k-points lie 0.24 Å⁻¹ apart. The least direct gap lies at Γ. Here k is in the reciprocal axes of the conventional cell."]}, "run_times": {"relaxation_and_ground_state": ["The learned potential PET-MAD, first guess at the structure, which DFT may not use (20 atoms): 14 s on 4 vCPUs (AMD EPYC).", "r²SCAN+rVV10 single point, 2 runs (20 atoms, 20 k-points, spin-polarised): 6 to 8 s each on 16 vCPUs.", "r²SCAN+rVV10 relaxation, 4 runs (20 atoms): from 8 s (12 k-points, 4 steps) to 30 s (84 k-points, 2 steps) on 16 vCPUs, summing to 68 s.", "r²SCAN+rVV10 single point with band energies, 2 runs (20 atoms, 20 k-points): 6 s (bands at 24 k-points) and 19 s (bands at 71 k-points) on 16 vCPUs.", "Together these used 29 vCPU-minutes."]}}